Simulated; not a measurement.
{"step": "O–H → H on another O, sought towards the channel's middle, in a cell of charge +1", "site": "one of the stack's own O atoms", "place": "6.8 Å into the amorphous In₃GaZn₂O₈ from interface 1, amorphous In₃GaZn₂O₈ under amorphous Al₂O₃", "stack": "amorphous Al₂O₃ on amorphous In₃GaZn₂O₈", "series": ["a proton's hop in amorphous In₃GaZn₂O₈, towards the channel's middle, in a stack of amorphous Al₂O₃ on amorphous In₃GaZn₂O₈, by its depth at interface 1, amorphous In₃GaZn₂O₈ under amorphous Al₂O₃"], "model": "The clean cell has 270 atoms and is 11.0 × 11.0 Å in the plane. It repeats 15 Å of amorphous In₃GaZn₂O₈ and 12 Å of amorphous Al₂O₃, with no vacuum. The periodic stack has 15 Å of amorphous In₃GaZn₂O₈ and 12 Å of amorphous Al₂O₃, with two abrupt interfaces and no hydrogen. Both glasses were melted and quenched together, with walls to keep their cations from mixing, on the learned potential NEP89, and then annealed on the learned potential PET-MAD, while a restraint kept the layers from polarising along the normal. This one was chosen from 8 that r²SCAN relaxed, by their energies, gaps, built-in fields and odd coordinations. It was quenched as InGaZnO₄, and In then replaced half of the Ga, evenly in depth and on the sites with more neighbours. r²SCAN aged it by keeping whichever of 882 local disturbances lowered it, and relaxed its atoms and its period at a fixed area. The glass rearranged on that replacement, with atoms moving by up to 2.1 Å, so a site may have other neighbours than in the InGaZnO₄ stack. It is one model of many possible local structures.", "method": "Plane-wave PAW DFT in our DFT code, with waves that fade out about a cutoff of 510 eV and end at 561, the one k-point (¼, ¼, ¼) and 0.01 eV of Gaussian smearing. A model of springs sketched routes for this step, with its possible partners and the sides from which they meet. A learned potential followed those, and proposed 2 routes. The meta-GGA r²SCAN took a single point at each one's top, and relaxed the ends of each, with all atoms free in a fixed lattice. It ran a climbing-image nudged elastic band of five inner images on 1 of them. The screened hybrid HSE06 then relaxed that route's ends and band again. The values in the double range-separated hybrid HISS are single points on HSE06's structures. A charge's periodic images are removed by this study's own solution of Komsa and Pasquarello's model for layered dielectrics. A band edge is the bulk's in the same functional, lined up by the potential in its layer. Every functional's start, top and end were solved with a search for lower electronic states. This is one step at one site of one model, and another mechanism can be lower. The energies have no vibrations, tunnelling or temperature.", "known_errors": "Against 10 measured activation energies of H₂'s reaction with dangling bonds and of the H's loss, with zero-point terms, HSE06 was 0.35 eV off on average (16% of their size). That missed our marks, but beat predicting no change between like cases. The others' mean misses were: HISS 0.36 eV (17%), r²SCAN 0.39 eV (18%). At the Si and Ge of a channel, its barriers counted from H₂ in the gas were on average 0.33 eV too low (21%), and its energies to free an H atom 0.48 eV too high (18%). Some of the measured barriers count from H₂ dissolved in the oxide, which could move that first error by 0.1 eV (6%) either way. Those are all in Si, SiGe, SiC or SiO₂, and no other material's, passivant's or step's energy was checked. In 162 cases drawn at random, a wider search from another seed found a top over 0.1 eV lower in r²SCAN for 11, by up to 1.05 eV (65% of its barrier). In 124 cases, VASP's r²SCAN barrier on the same structures differed by 0.01 eV on average (0.9%).", "notes": ["In HSE06 and r²SCAN the start lies under 0.03 eV below the top, and so is hardly a minimum.", "In r²SCAN another route's end, with the products placed otherwise, lies 0.13 eV under this one's, so the barrier from there is that much higher."], "conventions": "The reaction energy is the end's less the start's. Each is this route's own local minimum, with the reactants or the products side by side, and their lowest form can lie well under it. Atoms keep their numbers in the clean stack, but for added ones and the site's own H, which follow those, and z runs across the layers. Each near atom is given in one periodic image, so a bond may cross the cell's edge. An IAO charge is an atom's charge in our DFT code's intrinsic atomic orbitals. This thin cell's gap is wider than the bulk's, so it can hold a carrier on atoms that it would leave in a thick layer.", "bonds_in_HSE06": {"broken": ["O248–H271"], "formed": ["O91–H271"]}, "barrier_eV": {"HSE06": 0.01, "HISS": 0.03, "r²SCAN": 0.0}, "reverse_barrier_eV": {"HSE06": 0.14, "HISS": 0.15, "r²SCAN": 0.14}, "reaction_energy_eV": {"HSE06": -0.13, "HISS": -0.12, "r²SCAN": -0.13}, "agreement_of_the_functionals": {"spread_of_the_barrier": "0.03 eV, where HSE06's barrier is 0.01 eV", "all_give_the_reaction_energy_one_sign": true}, "paths": {"HSE06": {"distance_along_it_angstrom": [0.0, 0.18, 0.33, 0.43, 0.55, 0.67, 0.8], "uncorrected_energy_eV": [0.0, 0.01, -0.03, -0.07, -0.11, -0.12, -0.12], "lengths_angstrom": {"O91–H271": [1.46, 1.29, 1.13, 1.06, 1.03, 1.01, 1.01], "O248–H271": [1.04, 1.13, 1.29, 1.39, 1.48, 1.53, 1.54]}}, "r²SCAN": {"distance_along_it_angstrom": [0.0, 0.17, 0.26, 0.44, 0.58, 0.74, 0.86], "uncorrected_energy_eV": [0.0, 0.01, -0.01, -0.08, -0.11, -0.13, -0.13], "lengths_angstrom": {"O91–H271": [1.48, 1.32, 1.21, 1.06, 1.03, 1.02, 1.02], "O248–H271": [1.05, 1.13, 1.21, 1.41, 1.5, 1.54, 1.56]}}}, "hydrogen's_vibrations_in_r²SCAN": {"moving_atoms_with_all_others_held": ["H271"], "harmonic_modes_per_cm": {"start": [1189, 1293, 2091], "top": [815, 1360, 1457], "end": [1071, 1275, 2626]}, "note": "The top's unstable mode needs atoms that are held here, so it isn't among these, and the top's zero-point term keeps a mode too many.", "zero_point_energy_to_add_eV": {"barrier": {"H": -0.058, "D": -0.041}, "reverse_barrier": {"H": -0.083, "D": -0.059}, "reaction_energy": {"H": 0.025, "D": 0.018}}}, "electrons_in_HSE06": {"gap of amorphous In₃GaZn₂O₈, eV": 2.26, "start": {"iao_charges": {"H271": 0.35, "O91": -1.12, "O248": -0.96}}, "top": {"iao_charges": {"H271": 0.34, "O91": -1.09, "O248": -0.99}}, "end": {"iao_charges": {"H271": 0.35, "O91": -1.01, "O248": -1.08}}}, "ends_in_HSE06": {"start": [{"atom": "H271", "bonds_angstrom": {"O248": 1.042}}, {"atom": "O91", "bonds_angstrom": {"Zn42": 1.941, "Zn52": 1.946, "In24": 2.153}, "bond_angles_degrees": [94.0, 124.0, 139.7]}, {"atom": "O248", "bonds_angstrom": {"H271": 1.042, "Zn54": 1.978, "Ga1": 1.992, "Zn41": 2.03}, "bond_angles_degrees": [92.3, 96.2, 101.2, 113.6, 122.9, 128.2]}], "end": [{"atom": "H271", "bonds_angstrom": {"O91": 1.011}}, {"atom": "O91", "bonds_angstrom": {"H271": 1.011, "Zn42": 1.984, "Zn52": 2.019, "In24": 2.323}, "bond_angles_degrees": [88.3, 90.8, 93.7, 109.1, 125.1, 139.1]}, {"atom": "O248", "bonds_angstrom": {"Ga1": 1.907, "Zn54": 1.924, "Zn41": 1.951}, "bond_angles_degrees": [94.2, 113.9, 126.2]}]}, "near_atoms_in_HSE06_angstrom": {"start": {"H271": [-0.04, -0.03, 0.11], "O248": [-0.64, -0.19, 0.95], "O91": [0.64, 0.41, -1.11], "Zn54": [-1.95, -1.37, 0.05], "Zn52": [-0.88, 1.54, -1.55], "Ga1": [-1.33, 1.65, 1.28], "In24": [2.47, 0.48, 0.03], "O265": [-2.35, 0.19, -1.12], "Zn42": [0.33, -0.82, -2.58], "Zn41": [0.11, -0.34, 2.83], "O68": [-1.11, 2.78, -0.12], "O132": [2.29, 0.11, 2.12], "O81": [-0.28, 1.72, 2.8], "O263": [2.29, 2.46, 0.58], "O195": [3.15, -1.13, -0.88], "O227": [0.63, -2.71, -2.23], "O72": [-3.05, 1.28, 1.86], "O90": [-1.64, -0.94, 3.67], "O256": [1.76, -0.4, -3.83], "O126": [1.31, 3.24, -2.7], "In35": [2.37, 1.67, -3.72]}, "top, those over 0.1 Å from the start": {"H271": [0.0, 0.0, 0.0]}, "end, those over 0.1 Å from the start": {"H271": [0.17, 0.05, -0.32], "In24": [2.6, 0.47, 0.09], "Zn41": [0.04, -0.41, 2.79]}}, "run_times": ["r²SCAN relaxation in our DFT code (270 atoms): 64 s on 16 vCPUs (AMD EPYC).", "r²SCAN single point with a search for lower states in our DFT code, 4 runs (270 to 271 atoms): 129 to 195 s each on 16 vCPUs (AMD EPYC).", "sketches of the reaction's routes from a model of springs: 4 s on 2 vCPUs (AMD EPYC).", "searches for saddles and their ends with a learned potential, and not DFT (271 atoms): 11 s on one shared H100.", "r²SCAN single point in our DFT code, 2 runs (271 atoms): 67 to 68 s each on 16 vCPUs (AMD EPYC).", "r²SCAN relaxation of a reaction's end in our DFT code, 4 runs (271 atoms): 140 to 158 s each on 16 vCPUs (AMD EPYC).", "r²SCAN elastic band in our DFT code (271 atoms): 816 s on 16 vCPUs (AMD EPYC).", "HSE06 relaxation in our DFT code (270 atoms): 32 s on one H200.", "HSE06 single point with a search for lower states in our DFT code (270 atoms): 598 s on 32 vCPUs (AMD EPYC).", "HSE06 relaxation of a reaction's end in our DFT code (271 atoms): 545 s on 16 vCPUs (AMD EPYC).", "HSE06 relaxation of a reaction's end in our DFT code (271 atoms): 23 s on one H100.", "HSE06 elastic band in our DFT code (271 atoms): 74 s on one H200.", "HSE06 single point with a search for lower states in our DFT code, 2 runs (271 atoms): 37 to 39 s each on one H200.", "HSE06 single point with a search for lower states in our DFT code (271 atoms): 45 s on one H100.", "HISS single point with a search for lower states in our DFT code, 2 runs (271 atoms): 61 to 62 s each on one H100.", "HISS single point with a search for lower states in our DFT code (270 atoms): 909 s on 32 vCPUs (Intel Xeon).", "HISS single point with a search for lower states in our DFT code (271 atoms): 56 s on one H200.", "r²SCAN displacements of hydrogen in our DFT code, 3 runs (271 atoms): 173 to 220 s each on 16 vCPUs (AMD EPYC)."]}